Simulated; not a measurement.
{"fragment": "Cl", "formula": "Cl", "covered_by": "Co*, 3 in the cell, or 2.7 a nm²", "face": "CoSi₂(111)", "about": "Part of a network of reactions for the thermal atomic layer deposition of CoSi2 on itself. The slab was cut from the crystal at rev-vdW-DF2's lattice (a = 5.349 Å), and is 10.7 Å thick, with its lowest 50% of atoms held and Si outermost. In rev-vdW-DF2 it had the lowest surface energy of 18 endings of 9 low-index faces that aren't polar, each in its smallest cell, at chemical potentials midway between those of the film's equilibria with its two neighbouring solids. In rev-vdW-DF2's tests of this slab with Cl, CO and an adatom, a finer k-mesh than the energies' moved an energy of adsorption by up to 0.02 eV (1.6%), a wider cell (where the site was the same) by 0.01 eV (1.2%), and more held layers by 0.09 eV (7.5%), where the percentages are of those energies' mean size.", "method": "Plane-wave PAW DFT in our DFT code. rev-vdW-DF2 made the structures and vibrations, from starts that learned potentials proposed, and r²SCAN+rVV10, optB88-vdW and RPBE are single points on those structures. optB88-vdW is close kin to rev-vdW-DF2, so their agreement shows little. RPBE has no dispersion, so it binds large fragments too weakly, to the slab and to each other. A star marks what is adsorbed. Energies are electronic, with no zero-point energy unless they say so. PET-MAD ran with D3 dispersion. The slab is Co36Si72, with its lowest 54 atoms held, in a cell of 1.12 nm² by 27.5 Å, with a dipole correction. Its k-mesh is 2×2 shifted for structures and 3×3 shifted for energies, which are extrapolated from a Gaussian smearing of 0.2 eV. Each energy had a search for lower electronic states. rev-vdW-DF2's also tested for a magnet, and the other methods have spin only where it found one. In a bond or a structure the slab's atoms are marked (s) and the layer's (l), and z is from the slab's highest atom under the layer alone. Atoms count as bonded within 1.22 times the sum of their covalent radii plus 0.1 Å, and hollows of different stacking aren't told apart. Wavenumbers are with the slab held still, so by the reduced mass the stretch of a bond to one of its atoms is too low, by up to about half where that atom is much the lighter. The layer is held still too, so the stretch of a heavy atom's bond to one of its light atoms can be several times too low. The layer serves as the surface. Its atoms stay near their places in the lowest arrangement found in which all touch the slab, and none of the slab's moves by over about 1.8 Å. Each energy is taken against that layer alone. Whatever the equation names is added to the whole layer. Whether such a layer would form, or last at a process's temperature, isn't tested here.", "the_layer_alone_in_rev-vdW-DF2": {"copies_by_their_bonds": {"Co to 3 Co and 4 Si": 3}}, "known_errors": ["Against 9 binding energies of H, O and small molecules on Ru, Rh and Ir, derived from measurements, the mean absolute error was 0.33 eV (29% of the mean size) in rev-vdW-DF2, 0.49 (43%) in r²SCAN+rVV10, 0.33 (29%) in optB88-vdW and 0.29 (25%) in RPBE. In rev-vdW-DF2, all of them were too strong. RPBE's error is mostly that of NH₃ and two alkanes, which it binds too weakly or not at all. In rev-vdW-DF2, 7 differences between them of over 0.2 eV (0.61 on average) were 25% off, and 100% had the right sign. So rev-vdW-DF2 missed our pass mark (0.2 eV and 25%, with differences under 50% off and 85% right in sign). Trends between faces are barely tested. No measured case had a halogen, a precursor or a large ligand, or was on Mo or a compound.", "That check is of clean faces. Among spectators only two values were checked, water's binding among O on Ru and CO's barrier to burning among O on Rh (with 0.44 of a layer, against the measured 0.5), and the mean absolute error was 0.18 eV (20% of the mean size) in rev-vdW-DF2, 0.33 (37%) in r²SCAN+rVV10, 0.18 (21%) in optB88-vdW and 0.27 (30%) in RPBE. These are too few for a pass.", "A lower arrangement may exist. A fragment that is no step's reactant has seldom had such a start.", "Of 161 random states and tops on covered faces, a search twice as long from another seed found one lower by over 0.1 eV for 29 (18%), by 1.12 eV at most, and only a higher one for 25. It found one for 1 of the 2 that had none.", "In 14 random cases with no spin in the narrower cells, VASP's r²SCAN+rVV10 gave the saddles' heights over their two ends within 0.008 eV of this program's on average (1.0% of their mean size), and 0.04 eV at worst."], "search": "The learned potential PET-MAD relaxed 32 starts. Another learned potential relaxed the lowest again, with more starts. DFT relaxed 5 of the proposed structures.", "reaction": "Cl(g) → Cl*", "its_energy_eV": {"covered": {"rev-vdW-DF2": -3.3, "r²SCAN+rVV10": -3.18, "optB88-vdW": -3.31, "RPBE": -2.87, "range": "0.44 eV, 14% of their mean size (0.13 eV without RPBE)", "signs": "agree"}, "clean": {"rev-vdW-DF2": -3.22, "r²SCAN+rVV10": -3.37, "optB88-vdW": -3.16, "RPBE": -2.75}}, "rise_from_the_clean_face_eV": {"rev-vdW-DF2": -0.08, "r²SCAN+rVV10": 0.19, "optB88-vdW": -0.15, "RPBE": -0.12, "range": "0.34 eV, 252% of their mean size (0.34 eV without RPBE)", "signs": "differ"}, "in_rev-vdW-DF2": {"bonded": "Cl to 1 Co and 1 Si", "bonded_on_the_clean_face": "Cl to 1 Co and 1 Si", "bonds_to_the_slab_Å": {"Cl1–Co(l)": [2.26], "Cl1–Si(s)": [2.35]}, "bader_charge_e": -0.58, "work_function_eV": {"the_layer_alone": 4.92, "with_it": 5.2}, "moment_of_the_cell_μB": {"the_layer_alone": 2.09, "with_it": 0.76}, "wavenumbers_cm-1": "73 114 254", "structure_Å": "Cl1 0.00 0.00 2.26; Si(s) -1.06 0.62 0.26; Co(l) 0.92 -0.53 0.27"}, "doubts": ["Some of these results are doubtful; see the notes after them."], "notes_on_the_results": {"doubts": ["Cl* has a moment in r²SCAN+rVV10 that differs from rev-vdW-DF2's by over 2 μB, so that energy may include the slab's own magnetism.", "The layer alone has a moment in r²SCAN+rVV10 that differs from rev-vdW-DF2's by over 2 μB, so that energy may include the slab's own magnetism."]}, "run_times": ["a search for a fragment's layers with the learned potential PET-MAD (134 atoms): 1,951 s on 16 vCPUs (AMD EPYC).", "anneals by molecular dynamics, and relaxations with a learned potential, and not DFT (111 atoms): 130 s on one shared H100.", "relaxations with a learned potential, and not DFT, 2 runs (111 to 112 atoms): 1 to 4 s each on one shared H100.", "rev-vdW-DF2 relaxation of a slab in our DFT code, 9 runs (111 to 112 atoms): 163 to 1,382 s each on 16 vCPUs (AMD EPYC, Intel Xeon).", "rev-vdW-DF2 single point on a slab in our DFT code, with a search for lower electronic states (111 atoms): 543 s on 32 vCPUs (AMD EPYC).", "a search for a fragment's poses with the learned potential PET-MAD (112 atoms): 83 s on 16 vCPUs (Intel Xeon).", "r²SCAN+rVV10 single point on a slab in our DFT code, with a search for lower electronic states, 2 runs (111 to 112 atoms): 398 to 1,470 s each on 32 vCPUs (AMD EPYC, Intel Xeon).", "optB88-vdW single point on a slab in our DFT code, with a search for lower electronic states, 2 runs (111 to 112 atoms): 260 to 627 s each on 32 vCPUs (AMD EPYC, Intel Xeon).", "RPBE single point on a slab in our DFT code, with a search for lower electronic states, 2 runs (111 to 112 atoms): 142 to 693 s each on 32 vCPUs (AMD EPYC, Intel Xeon).", "rev-vdW-DF2 single point on a slab in our DFT code, with a search for lower electronic states, 2 runs (111 to 112 atoms): 697 to 740 s each on 16 vCPUs (AMD EPYC, Intel Xeon).", "rev-vdW-DF2 force constants of an adsorbate by finite differences in our DFT code (112 atoms): 108 s on 16 vCPUs (AMD EPYC)."]}